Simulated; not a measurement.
{"formula": "CsCr5S8", "space_group": "C2/m", "property": "infrared spectrum", "method": {"name": "r²SCAN, from the harmonic vibrations at Γ and the Born charges, with those charges from Berry phases, and with the electronic permittivity in HSE06", "program": "dft", "known_error": "In our tests of r²SCAN on 200 measured infrared and Raman lines of 41 crystals, half of the frequencies were within 1.6% and nine in ten within 7%, soft ones worst, but no intensity was compared with a measurement; none of those tests was on a magnet."}, "notes": ["In our tests HSE06's electronic permittivity was 5% below the measured one in MnO, and 7 to 25% below PBEsol+U's in four oxides.", "By symmetry, the optical modes are 12Ag + 6Bg, seen in Raman spectra alone; and 7Au + 14Bu, seen in infrared spectra alone.", "Only a few kinds of bond are examined in naming a mode's motion, so it may also stretch others.", "The lines are at their harmonic, transverse frequencies. Stability away from Γ wasn't calculated. Intensities are areas, averaged over directions and for a mole of the formula as it's written. A relative one has the largest as 100, and is null where symmetry forbids the line. Brackets give the direction of the field that is absorbed. Only the main shares of the kinetic energy are given.", "The remaining notes are on the crystal's structure and ground state.", "r²SCAN can choose the wrong magnetic order, or give one to a crystal that really has none."], "caution": "The crystal's structure or ground state is in some doubt; see the notes after the results.", "values": {"infrared_active_lines": 21, "strongest_line_cm-1": 331, "its_intensity_km_per_mol": 951, "total_intensity_km_per_mol": 4584, "highest_polar_longitudinal_frequency_cm-1": 388, "lines": [{"frequency_cm-1": 56, "symmetry": "Au (∥ b)", "relative_intensity": 0, "raman_active": false, "kinetic_energy": "Cs 79%"}, {"frequency_cm-1": 60, "symmetry": "Bu (⊥ b)", "relative_intensity": 2, "raman_active": false, "kinetic_energy": "Cs 73%"}, {"frequency_cm-1": 75, "symmetry": "Bu (⊥ b)", "relative_intensity": 2, "raman_active": false, "kinetic_energy": "Cs 77%"}, {"frequency_cm-1": 102, "symmetry": "Bu (⊥ b)", "relative_intensity": 2, "raman_active": false, "kinetic_energy": "Cr 47%, S 47%"}, {"frequency_cm-1": 105, "symmetry": "Au (∥ b)", "relative_intensity": 0, "raman_active": false, "kinetic_energy": "Cr 60%, S 40%"}, {"frequency_cm-1": 127, "symmetry": "Ag", "relative_intensity": null, "raman_active": true, "kinetic_energy": "Cr 52%, S 48%"}, {"frequency_cm-1": 127, "symmetry": "Bg", "relative_intensity": null, "raman_active": true, "kinetic_energy": "Cr 64%, S 36%"}, {"frequency_cm-1": 146, "symmetry": "Ag", "relative_intensity": null, "raman_active": true, "kinetic_energy": "Cr 61%, S 39%"}, {"frequency_cm-1": 156, "symmetry": "Bu (⊥ b)", "relative_intensity": 8, "raman_active": false, "kinetic_energy": "Cr 55%, S 43%"}, {"frequency_cm-1": 156, "symmetry": "Bg", "relative_intensity": null, "raman_active": true, "kinetic_energy": "Cr 66%, S 34%"}, {"frequency_cm-1": 157, "symmetry": "Au (∥ b)", "relative_intensity": 1, "raman_active": false, "kinetic_energy": "Cr 57%, S 43%"}, {"frequency_cm-1": 177, "symmetry": "Bu (⊥ b)", "relative_intensity": 0, "raman_active": false, "kinetic_energy": "Cr 61%, S 39%"}, {"frequency_cm-1": 178, "symmetry": "Ag", "relative_intensity": null, "raman_active": true, "kinetic_energy": "S 50%, Cr 50%"}, {"frequency_cm-1": 219, "symmetry": "Bu (⊥ b)", "relative_intensity": 3, "raman_active": false, "kinetic_energy": "S 55%, Cr 44%"}, {"frequency_cm-1": 228, "symmetry": "Ag", "relative_intensity": null, "raman_active": true, "kinetic_energy": "S 55%, Cr 45%"}, {"frequency_cm-1": 250, "symmetry": "Au (∥ b)", "relative_intensity": 48, "raman_active": false, "kinetic_energy": "S 90%", "motion": "stretches Cr–S"}, {"frequency_cm-1": 253, "symmetry": "Bg", "relative_intensity": null, "raman_active": true, "kinetic_energy": "S 97%", "motion": "stretches Cr–S"}, {"frequency_cm-1": 255, "symmetry": "Bu (⊥ b)", "relative_intensity": 25, "raman_active": false, "kinetic_energy": "S 72%, Cr 28%", "motion": "stretches Cr–S"}, {"frequency_cm-1": 259, "symmetry": "Ag", "relative_intensity": null, "raman_active": true, "kinetic_energy": "S 71%, Cr 29%"}, {"frequency_cm-1": 271, "symmetry": "Bg", "relative_intensity": null, "raman_active": true, "kinetic_energy": "S 99%"}, {"frequency_cm-1": 279, "symmetry": "Ag", "relative_intensity": null, "raman_active": true, "kinetic_energy": "S 88%"}, {"frequency_cm-1": 293, "symmetry": "Ag", "relative_intensity": null, "raman_active": true, "kinetic_energy": "S 64%, Cr 36%", "motion": "stretches Cr–S"}, {"frequency_cm-1": 296, "symmetry": "Bu (⊥ b)", "relative_intensity": 2, "raman_active": false, "kinetic_energy": "S 84%, Cr 16%", "motion": "stretches Cr–S"}, {"frequency_cm-1": 301, "symmetry": "Ag", "relative_intensity": null, "raman_active": true, "kinetic_energy": "S 85%, Cr 15%"}, {"frequency_cm-1": 302, "symmetry": "Bg", "relative_intensity": null, "raman_active": true, "kinetic_energy": "S 66%, Cr 34%", "motion": "stretches Cr–S"}, {"frequency_cm-1": 305, "symmetry": "Au (∥ b)", "relative_intensity": 40, "raman_active": false, "kinetic_energy": "S 59%, Cr 41%", "motion": "stretches Cr–S"}, {"frequency_cm-1": 306, "symmetry": "Bu (⊥ b)", "relative_intensity": 16, "raman_active": false, "kinetic_energy": "S 63%, Cr 37%", "motion": "stretches Cr–S"}, {"frequency_cm-1": 307, "symmetry": "Bg", "relative_intensity": null, "raman_active": true, "kinetic_energy": "S 67%, Cr 33%", "motion": "stretches Cr–S"}, {"frequency_cm-1": 309, "symmetry": "Au (∥ b)", "relative_intensity": 39, "raman_active": false, "kinetic_energy": "S 67%, Cr 33%", "motion": "stretches Cr–S"}, {"frequency_cm-1": 318, "symmetry": "Bu (⊥ b)", "relative_intensity": 54, "raman_active": false, "kinetic_energy": "S 63%, Cr 37%", "motion": "stretches Cr–S"}, {"frequency_cm-1": 321, "symmetry": "Ag", "relative_intensity": null, "raman_active": true, "kinetic_energy": "S 80%, Cr 20%", "motion": "stretches Cr–S"}, {"frequency_cm-1": 329, "symmetry": "Au (∥ b)", "relative_intensity": 71, "raman_active": false, "kinetic_energy": "S 51%, Cr 49%", "motion": "stretches Cr–S"}, {"frequency_cm-1": 331, "symmetry": "Ag", "relative_intensity": null, "raman_active": true, "kinetic_energy": "S 81%, Cr 19%"}, {"frequency_cm-1": 331, "symmetry": "Bu (⊥ b)", "relative_intensity": 100, "raman_active": false, "kinetic_energy": "S 61%, Cr 39%", "motion": "stretches Cr–S"}, {"frequency_cm-1": 337, "symmetry": "Bu (⊥ b)", "relative_intensity": 45, "raman_active": false, "kinetic_energy": "S 60%, Cr 40%", "motion": "stretches Cr–S"}, {"frequency_cm-1": 354, "symmetry": "Ag", "relative_intensity": null, "raman_active": true, "kinetic_energy": "S 63%, Cr 37%", "motion": "stretches Cr–S"}, {"frequency_cm-1": 357, "symmetry": "Bu (⊥ b)", "relative_intensity": 11, "raman_active": false, "kinetic_energy": "S 52%, Cr 48%", "motion": "stretches Cr–S"}, {"frequency_cm-1": 367, "symmetry": "Ag", "relative_intensity": null, "raman_active": true, "kinetic_energy": "S 76%, Cr 24%", "motion": "stretches Cr–S"}, {"frequency_cm-1": 369, "symmetry": "Bu (⊥ b)", "relative_intensity": 12, "raman_active": false, "kinetic_energy": "S 57%, Cr 43%", "motion": "stretches Cr–S"}]}, "structure": {"cell": {"a": 18.07, "b": 3.516, "c": 8.819, "beta": 105.23}, "sites": [["Cs", "2a", 0, 0, 0], ["Cr", "2d", 0, 0.5, 0.5], ["Cr", "4i", 0.1617, 0, 0.4847], ["Cr", "4i", 0.2055, 0, 0.833], ["S", "4i", 0.0762, 0, 0.6494], ["S", "4i", 0.2597, 0, 0.3403], ["S", "4i", 0.3269, 0, 0.0164], ["S", "4i", 0.4106, 0, 0.6599]], "relaxed_in": "r²SCAN", "starting_structure": "a measured one from the Crystallography Open Database"}, "ground_state": {"method": "r²SCAN", "program": "dft", "energy_above_hull_meV_per_atom": 0, "magnetic_order": "antiferromagnetic"}, "notes_on_the_results": {"notes": ["The Born charges, as means over directions and each element's atoms, are 1.60 for Cs, 2.48 for Cr and −1.75 for S. A line's dipole needn't follow from the mean Born charges, since their principal values run from 1.09 to 1.94 for Cs, from 1.14 to 3.67 for Cr and from −3.08 to −0.95 for S.", "The remaining notes are on the crystal's structure and ground state.", "Learned potentials relaxed some other structures of this formula and put them higher, and DFT didn't calculate them, so one may still be lower.", "Without a U, the gap in r²SCAN of a compound with moments on an open d shell can be several times too narrow."]}, "run_times": {"this_property": ["r²SCAN finite-difference Γ-point phonons with their ground state (28 atoms, 54 k-points, spin-polarised): 19 min on 16 vCPUs (Intel Xeon).", "r²SCAN single point with Berry-phase polarisation, 29 runs (28 atoms, 11×11×11 k-mesh, spin-polarised): 4.6 to 23 min each on 32 vCPUs, summing to 5.7 h.", "HSE06 single point (28 atoms, 24 k-points, spin-polarised): 2.7 min on 16 vCPUs (Intel Xeon).", "HSE06 DFPT permittivity and Born charges with their ground state (28 atoms, 24 k-points, further k-points of its own for the field's response, spin-polarised): 91 min on 32 vCPUs (Intel Xeon).", "Together these used 237 vCPU-hours."]}}